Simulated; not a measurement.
{"formula": "SrSe", "space_group": "Fm-3m", "property": "point defect", "of": {"defect": "Ba on Sr's site"}, "method": {"name": "HSE06 supercell at one k-point, with the atoms held where r²SCAN+rVV10 left them after a search in PBEsol, and corrected for its size", "program": "VASP 6.6.1, with our DFT code for the band gap and the permittivities, and pydefect 0.10.1 for the correction"}, "notes": ["Charges from +2 to −2 were calculated, in a supercell of 54 atoms whose images lie 13.2 Å apart. There, at one mean-value k-point, away from Γ, VASP relaxed 16 defect structures with PBEsol, and then, with r²SCAN+rVV10, the best at each charge that the defect held. A relaxation stops, often at its first step in the second functional, once it is predicted to gain under 4 meV more in the first or 8 meV in the second, and that gain is counted. One that runs out of steps may have up to 50 meV left. The size correction (after Kumagai and Oba) uses a static permittivity of 10.2.", "VASP then ran HSE06 on one of the defect's structures and on the perfect cell, with the atoms held. Those are the states that were stable in r²SCAN or might become so, and the hybrid hasn't tested any other charge. The valence-band top is the perfect cell's highest level, moved by r²SCAN's step from its k-point to the true top, and the gap of 3.1 eV is HSE06's by our DFT code.", "An electron that might trap itself beside it wasn't sought. Only the nearest neighbours are listed, so longer bonds may be left out.", "The remaining notes are on the crystal's structure and ground state.", "The gap in r²SCAN+rVV10 is typically 20 to 30% too narrow, by our tests."], "caution": "Some of these results are doubtful; see the notes after them.", "structure": {"cell": {"a": 6.243}, "sites": [["Sr", "4a", 0, 0, 0], ["Se", "4b", 0.5, 0.5, 0.5]], "relaxed_in": "r²SCAN+rVV10", "starting_structure": "a measured one from the Crystallography Open Database"}, "values": {"host_band_gap_eV": 3.06, "stable_charges": [0], "transition_levels": []}, "ground_state": {"method": "r²SCAN+rVV10", "program": "our DFT code", "energy_above_hull_meV_per_atom": 0, "magnetic_order": "none"}, "notes_on_the_results": {"notes": ["The defect is neutral at every Fermi level, with no level found in the gap. No positive state was found to be stable in the gap. No negative state was found to be stable in the gap.", "Counting from the valence-band top, the study from r²SCAN+rVV10's energies, in the same gap, has no level in the gap.", "At a charge of 0, it has 6 Se at 3.20 Å, where Sr had 6 Se at 3.12 Å.", "HSE06 often makes so wide a gap too narrow, by a few tenths of an eV or, in the widest, by over 2 eV, so levels may lie further from one edge or both than is given, and one just inside the true gap may be missed."], "on_the_method": {"known_error": "This sort of defect wasn't checked systematically, but donors' levels deeper than 0.1 eV were 0.3 eV from measured ones on average, and anion vacancies' 0.5 eV."}}, "run_times": {"this_property": ["Our DFT code, r²SCAN single point, 2 runs (2 atoms): 4 s (5×5×5 k-mesh) and 5 s (9×9×9 k-mesh) on 4 vCPUs (AMD EPYC).", "Our DFT code, r²SCAN single point with band energies, 2 runs (2 atoms, 5×5×5 k-mesh): 3 s (bands at 6 k-points) and 5 s (bands at 46 k-points) on 4 vCPUs (AMD EPYC).", "Our DFT code, HSE06 single point with band energies (2 atoms, 5×5×5 k-mesh, bands at 1 k-point): 9 s on 16 vCPUs (Intel Xeon).", "Our DFT code, r²SCAN single point with band energies (2 atoms, 7×7×7 k-mesh, bands at 4 k-points): 6 s on 4 vCPUs (Intel Xeon).", "Our DFT code, r²SCAN DFPT Γ-point phonons, permittivity and Born charges with their ground state (2 atoms, 5×5×5 k-mesh, further k-points of its own for the field's response): 25 s on 4 vCPUs (Intel Xeon).", "pydefect, finite-size charge corrections, 14 runs: 2 to 4 s each on 4 vCPUs (AMD EPYC), summing to 30 s.", "Its runs, timed or not, include those on the perfect crystal, and the semilocal search for the defect's structures."]}}